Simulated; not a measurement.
{"formula": "CuMg14AlO16", "space_group": "Pmmm", "property": "effective masses", "method": {"name": "r²SCAN without spin–orbit coupling or phonons, as the bare bands' conductivity masses, averaged over each edge's carriers at 300 K", "program": "The DFT code and BoltzTraP2 26.3.1"}, "notes": ["A carrier's mass is the harmonic mean over directions.", "The distance to the next band is the least at one k-point, among the states within 0.1 eV of the edge.", "Values are capped at 50 mₑ. A heavier mass is only rough, and the interpolation's noise can make it far too light.", "The calculated cell is nearly 16 copies of a smaller one. That folds the bands, so the next band can be the same one, brought from another wavevector.", "The remaining notes are on the crystal's structure and ground state.", "r²SCAN binds monovalent Cu in oxides too weakly against divalent Cu and the metal, by about 0.1 eV for each Cu atom in our test against measurement. So it makes Cu₂O unstable against CuO and Cu, though the real one is stable.", "r²SCAN puts Cu's and Ag's filled d levels too high, so such a compound's gap is typically 0.8 to 1.5 eV too narrow, and can close."], "caution": "Some of these results are doubtful; see the notes after them.", "values": {"electron_mass_mₑ": 0.39, "electron_masses_by_direction_mₑ": {"along a": 0.37, "along b": 0.38, "along c": 0.41}, "electron_density_of_states_mass_mₑ": 0.38, "effective_density_of_conduction_states_at_300_K_per_cm3": 5.9e+18, "distance_to_the_next_conduction_band_eV": 2.29, "hole_mass_mₑ": 4.2, "hole_masses_by_direction_mₑ": {"along a": 1.4, "along b": "over 50", "along c": "over 50"}, "hole_density_of_states_mass_mₑ": 7.7, "effective_density_of_valence_states_at_300_K_per_cm3": 5.4e+20, "distance_to_the_next_valence_band_eV": 1.08}, "structure": {"cell": {"a": 4.176, "b": 8.404, "c": 8.468}, "sites": [["Cu", "1a", 0, 0, 0], ["Mg", "1e", 0, 0.5, 0], ["Mg", "1g", 0, 0.5, 0.5], ["Mg", "2o", 0.5, 0.2472, 0], ["Mg", "2p", 0.5, 0.2499, 0.5], ["Mg", "2s", 0.5, 0, 0.2447], ["Mg", "2t", 0.5, 0.5, 0.248], ["Mg", "4u", 0, 0.2477, 0.2453], ["Al", "1c", 0, 0, 0.5], ["O", "1b", 0.5, 0, 0], ["O", "1d", 0.5, 0, 0.5], ["O", "1f", 0.5, 0.5, 0], ["O", "1h", 0.5, 0.5, 0.5], ["O", "2m", 0, 0.262, 0], ["O", "2n", 0, 0.237, 0.5], ["O", "2q", 0, 0, 0.2844], ["O", "2r", 0, 0.5, 0.2558], ["O", "4v", 0.5, 0.2486, 0.2507]], "relaxed_in": "r²SCAN", "starting_structure": "a calculated one from the Materials Project"}, "ground_state": {"method": "r²SCAN", "program": "dft", "energy_above_hull_meV_per_atom": 55, "magnetic_order": "none"}, "notes_on_the_results": {"notes": ["Holes: 1.42 mₑ along a, 100 along b and 1700 along c, with a harmonic mean of 4.20. Their density-of-states mass, with all bands and valleys, is 7.74 mₑ. At the edge's own wavevector, the next band lies 1.16 eV lower. Among the states within 0.1 eV of the edge, that vertical distance falls to about 1.08 eV.", "The gap of these bands, 1.24 eV, is well under HSE06's with spin–orbit coupling, 2.64, so their edges may be other states than the real ones, or have other shapes.", "The remaining notes are on the crystal's structure and ground state.", "Learned potentials relaxed some other structures of this formula and put them higher, and DFT didn't calculate them, so one may still be lower."], "on_the_method": {"known_error": "We have no test on bands as narrow as its holes', whose masses depend strongly on the functional, and whose real carriers often hop as small polarons."}}, "run_times": {"this_property": ["r²SCAN single point with band energies, 6 runs (32 atoms, 32 k-points): from 10 s (bands at 46 k-points) to 27 s (bands at 320 k-points) on 16 vCPUs (AMD EPYC), summing to 1.9 min.", "r²SCAN single point with band energies (32 atoms, 32 k-points, bands at 1 k-point): 13 s on 4 vCPUs (AMD EPYC).", "BoltzTraP2, band interpolation and Boltzmann transport (32 atoms, 2 bands, 479 irreducible k-points): 8 s on 4 vCPUs (AMD EPYC).", "Together these used 31 vCPU-minutes."]}}